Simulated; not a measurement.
{"material": "amorphous SiO₂/largely crystalline HfO₂ with an oxide layer of 75% Ge and 25% Sr", "family": "dipole layers between amorphous silica and largely crystalline hafnia", "design": {"dopant": "Ge", "codopant": "Sr", "share": 25}, "added_cations_1e14_per_cm2": {"Ge": 5.44, "Sr": 1.81}, "method": "Learned potentials made this structure. NEP89 quenched the two films, and PET-MAD relaxed them, and then, with every mass set to 25 u, melted the middle of the stack at 5000 K, held it at 3200 K for 4.5 ps, cooled it to 1400 K in 9 ps and then to 100 K, and relaxed it. r²SCAN at 500 eV (PAW, Γ point, dipole correction) then relaxed it for up to 12 steps, towards 0.12 eV/Å. Atoms tagged 0 stayed where the potentials put them, and those tagged 2 moved as one body. The undoped stacks' and crystalline oxides' values were calculated beforehand in the DFT code, with the same PAW files. A threshold shift is the vacuum step of a blank, which is the same stack with a layer of HfO₂, less this stack's.", "check_against_measurements": "This method missed its check: for six elements, differences between mean shifts were 0.32 V off, where 0.25 was allowed and predicting no change gives 0.44. That supports a large change's direction, and not its size. The other quantities are unchecked. No measured shift was compared for Ge. Measured with Sr alone, in other stacks: the most negative of five caps of unknown dose (Kirsch et al., Applied Physics Letters, 2008), whose shifts were 0.25 to 0.6 V in size (Sivasubramani et al., VLSI Symposium 2007).", "limits": "There is no silicon channel, gate metal or fixed charge, and the layer was put at the interface by hand. The potentials have no explicit long-range electrostatics. PET-MAD's energies favour large dipoles more than r²SCAN's do, so it probably exaggerates differences between layers. The slab's free faces can set its gap. The melt's height is fixed by an assumed volume for each oxide, which the added thickness mostly repeats.", "note": "This is one small glass. Its step scatters from glass to glass by 0.6 to 1.2 V, depending on the layer, so only the mean of many is a prediction. A state's shares are as the DFT code divides it among the atoms, and another division would give other shares.", "zero_of_the_shifts": "The blank only adds HfO₂ to HfO₂, which should shift nothing, yet its vacuum step lies 0.26 ± 0.05 V from that of the stack with no layer, for an unknown cause. So the zero of these shifts is unsure by about that much, and those from the blank were mostly more negative than the measured ones.", "threshold_shift_of_all_cells_V": {"mean": -0.5, "standard_error": 0.07, "cells": 128, "mean_from_the_stack_with_no_layer": -0.235}, "r2SCAN": {"vacuum_step_hafnia_less_silica_eV": -2.034, "slab_gap_eV": 3.749, "highest_filled_state_shares": {"Si": 0.05, "O": 0.94, "Hf": 0.0, "Sr": 0.01, "Ge": 0.0}, "lowest_empty_state_shares": {"Si": 0.0, "O": 0.4, "Hf": 0.59, "Sr": 0.0, "Ge": 0.01}, "threshold_shift_V": -0.271, "largest_force_left_eV_per_angstrom": 0.118, "dopants": {"Ge": {"effective_coordination_number": 4.38, "oxygen_bond_angstrom": 1.79, "share_of_its_oxygens_on_Si": 0.24, "share_of_its_oxygens_on_Hf": 0.68}, "Sr": {"effective_coordination_number": 4.49, "oxygen_bond_angstrom": 2.456, "share_of_its_oxygens_on_Si": 0.62, "share_of_its_oxygens_on_Hf": 0.12}}, "Si_O_Si_bridges": 42, "oxygens_on_one_Si": 12, "O_O_bonds": 0}, "structure_from_the_learned_potentials": {"cell_angstrom": [10.5, 10.5, 29.0], "elements": "Si O Si Si Si O O Si O O Si O O O O O Si O Si O O O O Si O Si Si O O O O Si O O O Si Si Si O O O Si Si Si Si O Si O O O O O O Si O O Si O O O O O O O O O Si O O Si O O Hf Hf O O O O Hf O Hf O O O O O O O Hf O O O O Hf Hf O O O Hf Hf O O Hf Hf O O O Hf O O O O O O O Hf Hf O Hf O O O O O O O O Hf O Hf O Hf Hf O O Hf O Hf O Hf O Hf Hf O Sr Ge Ge O Ge O O Sr O O O O O O O O Ge O O O Ge Ge", "tags": "0001010000011000011101010110001101000011101101101010110000110100111010112122212111221112112122221221222122112211222122111122111212112112212211111111111111111111111111", "positions_angstrom": [[4.517, 4.554, 6.139], [3.075, 4.313, 6.832], [4.161, 9.939, 6.156], [8.04, 9.731, 10.09], [8.043, 7.101, 6.222], [4.033, 0.673, 10.232], [4.951, 3.144, 5.482], [3.866, 0.668, 8.637], [1.1, 3.578, 8.499], [8.564, 9.489, 8.588], [5.426, 1.963, 6.5], [7.048, 0.525, 10.37], [7.393, 3.145, 11.217], [9.339, 2.092, 8.227], [1.422, 2.11, 6.392], [8.844, 5.83, 5.625], [1.598, 0.598, 6.972], [2.909, 2.339, 12.15], [2.566, 3.182, 13.483], [7.857, 1.253, 12.878], [9.036, 8.365, 6.284], [10.476, 8.082, 11.756], [6.899, 2.22, 7.065], [10.414, 4.802, 13.823], [2.257, 0.732, 8.451], [6.957, 6.748, 10.817], [6.949, 1.623, 11.601], [7.51, 6.721, 7.719], [4.508, 1.939, 7.853], [8.569, 0.456, 6.33], [0.864, 10.429, 12.582], [10.044, 9.559, 12.237], [5.689, 4.797, 7.246], [2.119, 8.228, 13.298], [2.621, 10.382, 5.937], [6.006, 6.187, 8.018], [9.541, 4.578, 6.341], [8.461, 1.982, 6.846], [3.507, 10.376, 12.721], [5.902, 6.244, 9.634], [9.308, 10.196, 10.975], [9.264, 9.726, 7.12], [1.144, 7.169, 12.411], [2.13, 9.857, 13.442], [1.624, 3.633, 6.946], [1.072, 3.748, 13.419], [9.796, 1.477, 16.64], [5.227, 0.574, 5.684], [7.401, 8.309, 10.539], [0.638, 4.596, 6.082], [0.342, 6.317, 13.545], [5.017, 7.252, 7.297], [9.094, 9.454, 13.58], [3.946, 1.125, 11.783], [9.304, 4.631, 7.974], [4.519, 5.859, 5.148], [5.155, 7.275, 5.671], [0.322, 10.137, 7.165], [5.408, 4.29, 18.705], [2.748, 2.335, 14.907], [6.736, 7.377, 5.287], [5.919, 9.732, 18.136], [4.384, 8.617, 5.25], [4.37, 9.854, 7.796], [5.469, 2.298, 15.228], [9.808, 3.635, 10.44], [8.605, 4.229, 11.359], [8.979, 3.137, 5.824], [1.962, 10.323, 14.949], [10.008, 3.449, 8.859], [3.745, 4.252, 13.912], [5.422, 1.655, 12.121], [3.676, 2.841, 22.332], [1.963, 6.437, 19.427], [8.92, 1.43, 21.846], [3.678, 1.469, 23.806], [1.929, 3.959, 22.03], [3.965, 10.464, 19.815], [0.178, 2.844, 22.327], [7.253, 2.552, 20.199], [5.612, 1.218, 19.748], [1.691, 1.793, 18.489], [5.425, 1.43, 21.846], [3.674, 6.728, 23.777], [3.71, 2.564, 17.215], [9.078, 2.262, 17.954], [7.18, 10.474, 20.258], [1.931, 9.216, 22.018], [7.292, 3.843, 18.034], [3.882, 10.417, 16.817], [7.177, 4.289, 23.85], [0.043, 10.429, 19.95], [3.673, 4.286, 23.852], [0.18, 8.099, 22.298], [5.425, 5.437, 23.416], [8.925, 3.956, 22.035], [8.653, 7.864, 18.607], [3.683, 9.525, 23.836], [8.93, 0.174, 23.424], [3.962, 8.908, 18.404], [5.425, 3.957, 22.04], [0.179, 4.289, 23.845], [7.18, 8.095, 22.302], [2.141, 1.076, 16.487], [0.176, 6.729, 23.77], [5.422, 6.684, 21.824], [3.821, 2.541, 20.047], [9.219, 6.268, 19.738], [5.434, 9.213, 22.021], [1.929, 6.688, 21.82], [2.09, 4.518, 18.214], [1.962, 9.484, 18.548], [7.174, 1.471, 23.807], [0.181, 9.526, 23.836], [0.179, 1.47, 23.797], [8.864, 1.178, 19.799], [3.681, 8.096, 22.3], [7.174, 6.729, 23.778], [5.675, 0.709, 16.4], [3.653, 7.778, 20.094], [6.339, 1.862, 17.92], [0.181, 0.122, 16.932], [8.921, 6.685, 21.821], [7.183, 9.526, 23.841], [7.415, 5.331, 19.63], [4.932, 7.128, 15.1], [2.979, 7.282, 17.485], [1.928, 5.437, 23.409], [0.391, 5.165, 19.93], [7.174, 2.843, 22.333], [10.425, 2.592, 20.219], [10.402, 9.049, 18.372], [8.926, 5.437, 23.411], [0.515, 2.532, 16.441], [6.777, 7.88, 20.201], [5.432, 0.175, 23.425], [1.933, 1.432, 21.844], [0.391, 3.518, 18.52], [8.929, 9.214, 22.019], [1.932, 0.175, 23.422], [7.012, 4.639, 16.386], [2.006, 0.57, 19.932], [5.512, 6.146, 19.775], [6.704, 10.124, 15.094], [4.05, 6.544, 12.844], [7.348, 9.095, 19.016], [8.086, 0.218, 14.243], [4.03, 4.878, 16.54], [4.364, 6.581, 16.596], [8.205, 5.682, 10.777], [0.292, 7.779, 20.139], [7.22, 6.313, 14.57], [8.769, 1.321, 15.436], [2.103, 6.297, 11.551], [3.605, 5.279, 19.899], [9.078, 4.419, 12.932], [8.615, 10.21, 18.285], [9.312, 4.913, 17.94], [8.855, 7.328, 15.916], [6.311, 6.654, 12.266], [3.689, 3.772, 18.689], [0.42, 6.952, 17.772], [5.398, 7.127, 17.989], [10.091, 4.826, 15.415], [4.176, 3.409, 15.577], [9.8, 6.126, 16.606]]}, "structure_after_r2SCAN": {"cell_angstrom": [10.5, 10.5, 29.0], "elements": "Si O Si Si Si O O Si O O Si O O O O O Si O Si O O O O Si O Si Si O O O O Si O O O Si Si Si O O O Si Si Si Si O Si O O O O O O Si O O Si O O O O O O O O O Si O O Si O O Hf Hf O O O O Hf O Hf O O O O O O O Hf O O O O Hf Hf O O O Hf Hf O O Hf Hf O O O Hf O O O O O O O Hf Hf O Hf O O O O O O O O Hf O Hf O Hf Hf O O Hf O Hf O Hf O Hf Hf O Sr Ge Ge O Ge O O Sr O O O O O O O O Ge O O O Ge Ge", "tags": "0001010000011000011101010110001101000011101101101010110000110100111010112122212111221112112122221221222122112211222122111122111212112112212211111111111111111111111111", "positions_angstrom": [[4.517, 4.554, 6.139], [3.075, 4.313, 6.832], [4.161, 9.939, 6.156], [8.137, 9.561, 10.117], [8.043, 7.101, 6.222], [4.157, 0.512, 10.194], [4.951, 3.144, 5.482], [3.866, 0.668, 8.637], [1.1, 3.578, 8.499], [8.564, 9.489, 8.588], [5.426, 1.963, 6.5], [7.168, 0.339, 10.448], [7.457, 2.933, 11.361], [9.339, 2.092, 8.227], [1.422, 2.11, 6.392], [8.844, 5.83, 5.625], [1.598, 0.598, 6.972], [2.947, 1.943, 12.094], [2.623, 2.753, 13.44], [7.964, 0.931, 12.93], [9.036, 8.365, 6.284], [10.643, 7.694, 11.655], [6.899, 2.22, 7.065], [10.578, 4.472, 13.761], [2.257, 0.732, 8.451], [7.014, 6.595, 10.82], [7.042, 1.392, 11.692], [7.51, 6.721, 7.719], [4.508, 1.939, 7.853], [8.569, 0.456, 6.33], [1.05, 10.012, 12.527], [10.222, 9.167, 12.161], [5.689, 4.797, 7.246], [2.369, 7.8, 13.078], [2.621, 10.382, 5.937], [6.006, 6.187, 8.018], [9.541, 4.578, 6.341], [8.461, 1.982, 6.846], [3.698, 10.009, 12.633], [5.92, 6.179, 9.642], [9.467, 9.896, 10.966], [9.264, 9.726, 7.12], [1.316, 6.757, 12.273], [2.341, 9.41, 13.322], [1.624, 3.633, 6.946], [1.15, 3.354, 13.307], [9.927, 0.881, 16.585], [5.227, 0.574, 5.684], [7.516, 8.128, 10.546], [0.638, 4.596, 6.082], [0.589, 5.963, 13.507], [5.017, 7.252, 7.297], [9.257, 9.04, 13.488], [4.072, 0.821, 11.762], [9.304, 4.631, 7.974], [4.519, 5.859, 5.148], [5.155, 7.275, 5.671], [0.322, 10.137, 7.165], [5.562, 3.664, 18.619], [2.797, 1.86, 14.833], [6.736, 7.377, 5.287], [6.062, 9.098, 18.039], [4.384, 8.617, 5.25], [4.37, 9.854, 7.796], [5.541, 1.683, 15.14], [9.839, 3.511, 10.448], [8.64, 4.049, 11.384], [8.979, 3.137, 5.824], [2.177, 9.767, 14.862], [10.008, 3.449, 8.859], [3.858, 3.757, 13.866], [5.507, 1.406, 12.177], [3.82, 2.171, 22.25], [2.116, 5.806, 19.363], [9.063, 0.76, 21.765], [3.822, 0.799, 23.724], [2.073, 3.289, 21.948], [4.103, 9.826, 19.751], [0.321, 2.174, 22.246], [7.391, 1.894, 20.124], [5.751, 0.582, 19.666], [1.832, 1.176, 18.41], [5.569, 0.76, 21.764], [3.818, 6.058, 23.695], [3.838, 1.973, 17.126], [9.222, 1.646, 17.91], [7.32, 9.825, 20.174], [2.075, 8.545, 21.936], [7.438, 3.227, 17.932], [4.013, 9.839, 16.775], [7.321, 3.619, 23.769], [0.177, 9.778, 19.872], [3.817, 3.616, 23.77], [0.324, 7.429, 22.216], [5.569, 4.767, 23.334], [9.069, 3.286, 21.954], [8.807, 7.24, 18.557], [3.826, 8.855, 23.754], [9.073, -0.496, 23.342], [4.094, 8.3, 18.331], [5.568, 3.287, 21.958], [0.323, 3.619, 23.763], [7.323, 7.425, 22.22], [2.286, 0.518, 16.394], [0.32, 6.059, 23.688], [5.566, 6.014, 21.742], [3.975, 1.906, 19.96], [9.36, 5.633, 19.67], [5.578, 8.543, 21.939], [2.073, 6.018, 21.738], [2.24, 3.895, 18.154], [2.097, 8.866, 18.469], [7.318, 0.801, 23.726], [0.325, 8.856, 23.754], [0.322, 0.8, 23.715], [9.007, 0.533, 19.723], [3.825, 7.426, 22.218], [7.318, 6.059, 23.697], [5.801, 0.102, 16.312], [3.789, 7.147, 20.019], [6.477, 1.24, 17.831], [0.333, -0.465, 16.845], [9.065, 6.015, 21.739], [7.327, 8.856, 23.76], [7.561, 4.7, 19.537], [5.002, 6.567, 15.022], [3.1, 6.663, 17.436], [2.072, 4.767, 23.327], [0.526, 4.524, 19.857], [7.318, 2.172, 22.251], [10.583, 1.932, 20.143], [10.551, 8.431, 18.282], [9.07, 4.766, 23.329], [0.626, 1.954, 16.369], [6.906, 7.242, 20.113], [5.576, -0.496, 23.343], [2.076, 0.762, 21.763], [0.538, 2.904, 18.456], [9.073, 8.544, 21.937], [2.076, -0.495, 23.34], [7.16, 4.042, 16.296], [2.134, -0.059, 19.842], [5.655, 5.517, 19.683], [6.819, 9.555, 14.956], [4.165, 6.001, 12.723], [7.49, 8.463, 18.928], [8.192, -0.262, 14.159], [4.174, 4.284, 16.48], [4.472, 5.985, 16.518], [8.204, 5.466, 10.756], [0.446, 7.135, 20.07], [7.318, 5.862, 14.538], [8.829, 0.75, 15.448], [2.199, 5.814, 11.407], [3.76, 4.643, 19.829], [9.166, 4.244, 12.937], [8.759, 9.583, 18.19], [9.458, 4.306, 17.854], [8.994, 6.783, 15.891], [6.408, 6.468, 12.284], [3.843, 3.149, 18.611], [0.575, 6.35, 17.713], [5.528, 6.506, 17.899], [10.359, 4.362, 15.358], [4.289, 2.839, 15.493], [9.937, 5.568, 16.568]]}, "run_times": ["melt and quench of 2 cells with the learned potential PET-MAD, 64 runs (166 atoms): 2,012 to 7,295 s each on 4 vCPUs (AMD EPYC, Intel Xeon).", "r²SCAN relaxation, 128 runs (166 atoms): 103 to 1,021 s each on 16 vCPUs (AMD EPYC, Intel Xeon).", "HSE06 single point, 4 runs (166 atoms): 735 to 802 s each on 16 vCPUs (AMD EPYC, Intel Xeon)."]}